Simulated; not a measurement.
{"formula": "Fe6CoSi", "space_group": "P4/mmm", "property": "magnetic moments under pressure", "method": {"name": "r²SCAN, from cells of slightly less and more volume with the shape and atoms relaxed, at 0 K", "program": "dft", "known_error": "In our tests of r²SCAN on three strongly magnetic metals, the net moment's fall with pressure was within 12% of the measured one in two of them, but three times too small in YFe₂, and in 29 crystals whose d ln m/d ln V was 1 or more, another meta-GGA found no magnetic order in half, and typically differed by a factor of two in the rest."}, "notes": ["The remaining notes are on the crystal's structure and ground state.", "r²SCAN puts the magnetic metals Cr, Fe and Co too low in energy beside many of their compounds, so one that has been made can seem unstable, most of all where that element is among its competing phases.", "r²SCAN can give a metal moments that are too large, or that the real one lacks, and can choose the wrong order."], "values": {"log_moment_slope_with_log_volume": 0.61, "hydrostatic_bulk_modulus_GPa": 184}, "structure": {"cell": {"a": 3.972, "c": 5.785}, "sites": [["Fe", "1a", 0, 0, 0], ["Fe", "1d", 0.5, 0.5, 0.5], ["Fe", "4i", 0, 0.5, 0.2549], ["Co", "1b", 0, 0, 0.5], ["Si", "1c", 0.5, 0.5, 0]], "relaxed_in": "r²SCAN", "starting_structure": "a calculated one from the Open Quantum Materials Database"}, "ground_state": {"method": "r²SCAN", "program": "dft", "energy_above_hull_meV_per_atom": 29, "magnetic_order": "ferromagnetic"}, "notes_on_the_results": {"notes": ["With 2% less and more volume (steps of 0.02 in ln V), and the shape and atoms relaxed, in the same magnetic order, the pressure changes by +3.96 and −3.42 GPa, which is a bulk modulus of 184 GPa. Each 1% of volume changes a by 0.31% and c by 0.37%.", "The integral of the spin density's size, which is 2.37 μB per atom, changes by −1.13% when squeezed and by +1.32% when stretched, so d ln m/d ln V is 0.61. The net moment changes by −0.161 and +0.209 μB per formula unit."]}, "run_times": {"this_property": ["r²SCAN relaxation in a fixed cell, 7 runs (8 atoms, 972 k-points, spin-polarised): from 10 s (1 step) to 17 s (3 steps) on 16 vCPUs (AMD EPYC), summing to 88 s."]}}